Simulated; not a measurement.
{"formula": "La3S4", "space_group": "I-43d", "property": "the elastic constants, and the bulk, shear and Young's moduli", "method": {"name": "small strains, starting from the crystal as relaxed in PBE", "program": "our DFT code", "run_in": "PBE", "as_run": ["Our DFT code strained the relaxed crystal, in PBE."], "in_general": "The cell is strained slightly along each independent direction, its atoms are relaxed, and the elastic constants are read from the stresses, in the ground state's own method and magnetic order. The moduli are Hill's means for a dense polycrystal at 0 K. They say how a perfect crystal gives at first, and nothing of when it yields or breaks. Our DFT code, VASP or ABINIT gives the forces and stresses, and our own scripts fit the constants to them. Outside our DFT code they also relax the atoms, and they correct VASP's stress for its cutoff."}, "notes": ["Our DFT code strained the relaxed crystal, in PBE."], "caution": "Some of these results are doubtful; see the notes after them.", "values": {"bulk_modulus_in_GPa": 75, "shear_modulus_in_GPa": 27, "Young's_modulus_in_GPa": 72}, "structure": {"cell": {"a": 8.744}, "sites": [["La", "12a", 0.375, 0, 0.25], ["S", "16c", 0.0751, 0.0751, 0.0751]], "relaxed_in": "PBE", "starting_structure": "a measured one from the Crystallography Open Database"}, "notes_on_the_results": {"notes": ["Elastic constants in GPa (atoms relaxed under strains of about 2%): C₁₁ = 108, C₁₂ = 57.9, C₄₄ = 28.2.", "A polycrystal, by Hill's mean: bulk modulus 74.7 GPa, shear modulus 27.0 GPa, Young's modulus 72.3 GPa, Poisson's ratio 0.34.", "A strain moves atoms by up to 0.08 Å, so a constant may depend on the strain's size."]}, "run_times": {"this_calculation": ["Our DFT code, PBE relaxation in a fixed cell for the elastic constants, 3 runs (14 atoms, 9×9×9 k-mesh): from 5 s (1 step) to 2.9 min (7 steps) on 16 vCPUs, summing to 4.0 min.", "Our DFT code, PBE single point for the elastic constants (14 atoms, 9×9×9 k-mesh): 13 s on 4 vCPUs (AMD EPYC).", "Together these used 64 vCPU-minutes."]}}